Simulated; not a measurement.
{"formula": "Sr2HfGeO6", "space_group": "P4/mmm", "property": "band gap", "method": {"name": "HSE06, without phonons or spin–orbit coupling, but for the values that name the coupling", "program": "dft", "known_error": "In our tests on 31 oxides and halides of Zn, Cd, Ga, In, Ge, Sn or Sb, HSE06's gap was nearly always narrower than the measured one, by 0.55 eV on average."}, "notes": ["The change that spin–orbit coupling makes to the gap is from HSE06 made self-consistent with it."], "structure": {"cell": {"a": 4.02, "c": 7.783}, "sites": [["Sr", "2g", 0, 0, 0.2667], ["Hf", "1c", 0.5, 0.5, 0], ["Ge", "1d", 0.5, 0.5, 0.5], ["O", "2e", 0, 0.5, 0.5], ["O", "2f", 0, 0.5, 0], ["O", "2h", 0.5, 0.5, 0.267]], "relaxed_in": "r²SCAN", "starting_structure": "a calculated one from the Alexandria database"}, "values": {"band_gap_eV": 3.97, "gap_type": "indirect", "valence_top_at": "M", "conduction_bottom_at": "Γ", "least_direct_gap_eV": 4.32, "least_direct_gap_at": "Γ", "band_gap_with_spin_orbit_eV": 3.97, "least_direct_gap_with_spin_orbit_eV": 4.18}, "ground_state": {"method": "r²SCAN", "program": "dft", "energy_above_hull_meV_per_atom": 69, "band_gap_eV": 2.9, "band_gap_with_spin_orbit_eV": 2.89, "magnetic_order": "none"}, "run_times": {"this_property": ["HSE06 single point with band energies (10 atoms, 64 k-points, bands at 1 k-point): 11 s on 16 vCPUs (AMD EPYC).", "HSE06 single point (10 atoms, 32 k-points): 7 s on 16 vCPUs (AMD EPYC).", "HSE06+SOC single point (10 atoms, 32 k-points): 29 s on 16 vCPUs (AMD EPYC).", "Together these used 13 vCPU-minutes."]}}